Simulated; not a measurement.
{"formula": "IrO(PO4)", "space_group": "C2/c", "property": "orbital make-up of the electronic states", "method": {"name": "r²SCAN, with Löwdin's projections of the states", "program": "our DFT code", "known_error": "In our tests on 61 crystals, our DFT code and VASP agreed within 0.05 eV on a centre and 1 point on a share nine times in ten, but another choice of orbitals often changes a share by 10 to 60% of itself, and typically moves a centre by 0.1 eV, or by 0.3 for an early metal's d and 0.7 for a metal's p."}, "notes": ["Our DFT code projects the states on free atoms' orbitals, made orthogonal by Löwdin's method, and our own script averages over energy, so counts and shares are approximate.", "A shell's centre is the mean energy of the middle 80% of its filled states, over all its element's atoms, and its marks are the means around their 10% and 90% points. Its count includes its share of the bonds, so a formally empty shell has one too.", "What a shell has below the lowest energy that is counted, as in the 2s bands of N, O and F, is left out, so its count can be short.", "Energies are from the Fermi level, and states are counted down to −12 eV. A shell may have gaps between its marks, so its centre is a mean and needn't be a level. Weight in a distant band can pull a mark far out, and the centre too.", "Densities of states are of both spins, and are converged to about 5%, except beside narrow peaks and in dips. Those at the Fermi level are averaged over about 0.1 eV, so beside a steep edge they take in its tail.", "The rest of the states lies in shells that aren't named, such as most elements' outer s, or in no orbital, as between the atoms. Most metals' empty p shells aren't projected on, so their neighbours' counts and shares take in part of that weight.", "These states are calculated without spin–orbit coupling, which would split Ir 5d.", "The remaining notes are on the crystal's structure and ground state.", "Without a U, r²SCAN can turn an insulating oxide or halide with moments into a metal.", "The magnetic orders were compared without spin–orbit coupling, which is strong on Ir, and can change which is lowest.", "r²SCAN can give a metal moments that are too large, or that the real one lacks, and can choose the wrong order."], "caution": "The crystal's structure or ground state is in some doubt; see the notes after the results.", "structure": {"cell": {"a": 6.583, "b": 8.065, "c": 7.004, "beta": 115.72}, "sites": [["Ir", "4a", 0, 0, 0], ["P", "4e", 0, 0.3251, 0.25], ["O", "4e", 0, 0.9208, 0.25], ["O", "8f", 0.1084, 0.2187, 0.1364], ["O", "8f", 0.1818, 0.437, 0.4115]], "relaxed_in": "r²SCAN", "starting_structure": "a calculated one from the Alexandria database"}, "values": {"filled_shells": {"Ir 5d": {"electrons_per_atom": 6.4, "centre_eV": -4.31, "lower_mark_eV": -8.5, "upper_mark_eV": -0.4}, "P 3p": {"electrons_per_atom": 1.0, "centre_eV": -6.42, "lower_mark_eV": -8.3, "upper_mark_eV": -2.9}, "O 2p": {"electrons_per_atom": 4.9, "centre_eV": -4.32, "lower_mark_eV": -8.2, "upper_mark_eV": -1.5}}, "states_at_the_fermi_level_per_eV_per_atom": 0.24, "mean_states_per_eV_per_atom_in_ranges_from_the_fermi_level": {"−1.5 to 0 eV": 0.38, "−0.3 to 0 eV": 0.45, "0 to 0.3 eV": 0.26, "0 to 1.5 eV": 0.19}, "shares_at_the_fermi_level_percent": {"Ir 5d": 49, "O 2p": 48, "P 3p": 1, "the rest": 2}, "states_at_the_fermi_level_per_eV_per_atom_of_its_element": {"Ir 5d": 0.83, "P 3p": 0.011, "O 2p": 0.16}}, "ground_state": {"method": "r²SCAN", "program": "our DFT code", "energy_above_hull_meV_per_atom": 7, "magnetic_order": "ferromagnetic"}, "notes_on_the_results": {"notes": ["Within 1.5 eV of the Fermi level the density of states, per eV and atom and averaged over about 0.1 eV, is highest (0.59) at −0.25 eV. It stays above half of that from −0.93 to −0.03 eV. Within 1.5 eV of the Fermi level it is lowest (0.045) at the upper end of that range.", "The remaining notes are on the crystal's structure and ground state.", "By the formula's charges, its Ir has four 5d electrons, and in an octahedron spin–orbit coupling usually leaves such an ion with no moment (J = 0). So the real crystal may well have no moments on Ir, and no order of them. In our tests K₂OsBr₆ and Ba₂YIrO₆ kept their moments even with the coupling, though both are really non-magnetic (Warzanowski et al., doi:10.1103/PhysRevB.108.125120, 2023; and Hammerath et al., arXiv:1707.06027, 2017)."]}, "run_times": {"this_property": ["Our DFT code, r²SCAN single point with density of states (14 atoms, 384 k-points, 2,156-point k-mesh for the density of states, spin-polarised): 72 s on 16 vCPUs (AMD EPYC)."]}}